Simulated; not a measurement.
{"formula": "PtSn3S8", "space_group": "R-3m", "property": "Mössbauer parameters", "of": {"nucleus": "119Sn"}, "method": {"name": "r²SCAN+rVV10", "program": "dft", "known_error": "In our tests its isomer shifts missed 27 measured ones by 0.12 mm/s on average, and its splittings were typically a quarter off, and too large for tin(II)."}, "notes": ["The parameters are for atoms at rest. Velocities are for the γ ray of 23.87 keV. The splitting has the sign of eQVzz, for the excited level's tabulated quadrupole moment Q of −132 mb (Stone, IAEA, INDC(NDS)-0833, 2021).", "The isomer shift is against CaSnO₃ or SnO₂, from the density at the nucleus by a straight line that is fitted to the measured shifts of 27 sites. How well it ranks similar crystals hasn't been tested.", "Spin–orbit coupling is left out, which can move the gradients at and beside Pt and Sn. In our tests it moved some heavy elements' by next to nothing, and Bi's in Bi₂Se₃ by over half.", "The remaining notes are on the crystal's structure and ground state.", "The gap in r²SCAN+rVV10 is typically 20 to 30% too narrow, by our tests."], "structure": {"cell": {"a": 7.252, "c": 17.768}, "sites": [["Pt", "3a", 0, 0, 0], ["Sn", "9e", 0.5, 0, 0], ["S", "6c", 0, 0, 0.2502], ["S", "18h", 0.1565, 0.8435, 0.0778]], "relaxed_in": "r²SCAN+rVV10", "starting_structure": "a calculated one from the Alexandria database"}, "values": {"sites": {"Sn": {"isomer_shift_mm_per_s": 1.19, "quadrupole_splitting_mm_per_s": -0.38, "Vzz_1e21_V_per_m2": 4.4, "asymmetry": 0.42, "Vzz_axis": "at 49° to its shortest bond (to S)"}}}, "ground_state": {"method": "r²SCAN+rVV10", "program": "dft", "energy_above_hull_meV_per_atom": 15, "magnetic_order": "none"}, "notes_on_the_results": {"notes": ["By Löwdin's projections, Sn's valence shell holds 1.19 s and 1.99 p electrons, of which the p orbital along the axis of Vzz holds 0.64 electrons, and the two across it 0.68 each on average. These counts move charge from anions to cations, so they compare only between sites with like neighbours, and to about 0.03 electron. In our tests an imbalance of under 0.2 electron followed the gradient poorly. In a few test crystals an s electron was worth about +3.6 mm/s of shift, and a p electron −0.4."]}, "run_times": {"this_property": ["r²SCAN+rVV10 single point with electric field gradients (12 atoms, 5×5×5 k-mesh): 9 s on 4 vCPUs (AMD EPYC).", "r²SCAN+rVV10 single point (12 atoms, 5×5×5 k-mesh): 12 s on 4 vCPUs (AMD EPYC).", "Together these used 84 vCPU-seconds."]}}